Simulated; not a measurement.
{"formula": "SmMoO4Br", "space_group": "P-1", "property": "relaxed structure and formation energy", "method": {"name": "r²SCAN", "program": "our DFT code", "known_error": "On compounds of trivalent lanthanides with 4f in the core in our tests, it missed measured volumes by 1.5% and five formation enthalpies by 0.1 eV per atom on average. Its competing phases and elements may have used any of our builds. Put on one zero, their energies agreed within 0.13 meV per atom in nine of ten, but about one magnetic run in fifty ended in another state."}, "notes": ["The hull is built from a list of measured and predicted phases of these elements, in the same method. Most of those were relaxed by a learned potential and then loosely by DFT, which in a few left the potential's cell as it was.", "A label such as Sm1 counts that element's sites, in the structure's order.", "Sm is calculated as trivalent, with its 4f electrons held in the core, so their moment and levels are left out. Its PAW file is pslibrary's, regenerated with an added f projector that was set by agreement with VASP.", "Holding 4f in the core leaves false steps in formation energy from one lanthanide to the next. In our tests against measurement, and relative to La₂O₃, the sesquioxides in plain r²SCAN are bound too weakly by 0.4 eV for each Pr, 0.25 for Nd and 0.1 for Sm, and too strongly by up to 0.1 for Tb to Er and 0.2 for Tm. Gd's and Lu's, with 4f in the valence, are 0.15 and 0.2 too weak on that scale. The steps are smaller in alloys. The energy above the hull mostly cancels these steps. A frozen 4f shell overstates the lanthanides' contraction. In our r²SCAN tests against measured cells, insulators' volumes were typically 2% too large with Pr or Nd and 1 to 2% too small with Dy to Tm, against 0.5% too large with Y, La or Lu. Sm's empty 4f level may really lie below the conduction band, and narrow the gap.", "The gap in r²SCAN is usually too narrow, unless a real 4f level lies inside it."], "values": {"formation_energy_eV_per_atom": -2.64, "energy_above_hull_meV_per_atom": 0, "band_gap_eV": 2.16, "gap_is_direct": false, "least_direct_gap_eV": 2.5, "density_g_per_cm3": 5.02, "volume_Å3_per_atom": 18.44, "magnetic_order_without_4f_moments": "none", "dimensions_of_bonding": 3, "is_polar": false, "nearest_neighbours_Å": {"Mo–O": 1.74, "Sm–O": 2.35, "Sm–Br": 2.93}, "neighbours": {"Sm1": "7 O at 2.35 to 2.77 Å and 1 Br at 3.03 Å", "Sm2": "5 O at 2.35 to 2.61 Å and 3 Br (1 at 2.93, 1 at 2.94 and 1 at 2.96 Å)", "Mo1 and Mo2": "4 O at 1.74 to 1.80 Å [MoO₄ tetrahedron, angles 99 to 113°]", "O1, O2 and O3": "1 Mo at 1.79 to 1.80 Å and 2 Sm at 2.36 to 2.61 Å", "O4, O5, O7 and O8": "1 Mo at 1.74 to 1.75 Å and 1 Sm at 2.35 to 2.37 Å", "O6": "1 Mo at 1.78 Å and 2 Sm at 2.35 and 2.77 Å", "Br1": "2 Sm at 2.93 and 2.96 Å (107° apart)", "Br2": "2 Sm at 2.94 and 3.03 Å (132° apart)"}, "shortest_distances_of_other_pairs_Å": {"Sm–Mo": 3.36, "Mo–Mo": 3.95}, "lowest_mixture_of_other_formulas": [{"formula": "Sm2Mo3O12", "space_group": "C2/c", "share_of_atoms": 0.809, "formation_energy_eV_per_atom": -2.724, "structure_is_from": "the Materials Project"}, {"formula": "SmBr3", "space_group": "Cmcm", "share_of_atoms": 0.191, "formation_energy_eV_per_atom": -2.164, "structure_is_from": "the Materials Project"}], "energy_above_that_mixture_meV_per_atom": -23}, "structure": {"cell": {"a": 6.916, "b": 7.337, "c": 11.203, "alpha": 106.56, "beta": 107.13, "gamma": 92.11}, "sites": [["Sm", "2i", 0.1025, 0.3569, 0.2319], ["Sm", "2i", 0.1409, 0.1241, 0.7312], ["Mo", "2i", 0.2353, 0.8176, 0.1341], ["Mo", "2i", 0.2745, 0.5878, 0.6313], ["O", "2i", 0.1105, 0.0229, 0.1816], ["O", "2i", 0.1246, 0.6598, 0.1999], ["O", "2i", 0.1627, 0.794, 0.6991], ["O", "2i", 0.1751, 0.7312, 0.9634], ["O", "2i", 0.1791, 0.5055, 0.4593], ["O", "2i", 0.1923, 0.4253, 0.7032], ["O", "2i", 0.4605, 0.3691, 0.322], ["O", "2i", 0.4994, 0.8663, 0.2068], ["Br", "2i", 0.2444, 0.0252, 0.4839], ["Br", "2i", 0.3041, 0.2846, 0.0194]], "relaxed_in": "r²SCAN", "before_relaxation": {"source": "a calculated one from the Materials Project", "space_group": "P-1", "cell": {"a": 7.003, "b": 7.432, "c": 11.245, "alpha": 106.21, "beta": 106.95, "gamma": 92.34}, "sites": [["Sm", "2i", 0.105, 0.3531, 0.231], ["Sm", "2i", 0.1433, 0.125, 0.7302], ["Mo", "2i", 0.2343, 0.8157, 0.1338], ["Mo", "2i", 0.2748, 0.5916, 0.6305], ["O", "2i", 0.1084, 0.021, 0.1803], ["O", "2i", 0.125, 0.6567, 0.2014], ["O", "2i", 0.1599, 0.7965, 0.6989], ["O", "2i", 0.1739, 0.7297, 0.9612], ["O", "2i", 0.1794, 0.5071, 0.4565], ["O", "2i", 0.1984, 0.4254, 0.7033], ["O", "2i", 0.4596, 0.3614, 0.3227], ["O", "2i", 0.4994, 0.8655, 0.207], ["Br", "2i", 0.2421, 0.0237, 0.4825], ["Br", "2i", 0.3042, 0.285, 0.0189]]}}, "notes_on_the_results": {"notes": ["DFT reaches this structure both by itself and after a learned potential has taken the relaxation's first steps. No distortion of lower symmetry was looked for, except any that an order of spins or orbitals brings, so the crystal may be unstable against one.", "Through its 7 O and 1 Br, Sm1 shares edges with 2 Sm and 1 Mo, and corners with 1 Sm and 5 Mo. Through its 5 O and 3 Br, Sm2 shares edges with 3 Sm and 1 Mo, and corners with 1 Sm and 3 Mo. Through its 4 O, each Mo shares an edge with 1 Sm, and corners with 4 Sm.", "The formation energy is relative to rhombohedral Sm, bcc Mo, O₂ molecules and solid Br₂.", "Another structure of this formula, one built by analogy with a form of LaMoO₄Br, in space group Pc, lies 10 meV per atom above the crystal.", "The relaxed crystal is itself among the listed phases, one from the Materials Project, and the Materials Project or the COD lists a sample in its space group.", "No moments survive from a start with parallel spins.", "The band gap is indirect, from the zone-boundary point k = (0, 0.5, −0.5) to the zone-boundary point k = (0.5, 0, −0.5). The least direct gap lies at a point near k = (0.08, 0.01, −0.25). Here k is in the reciprocal axes of the conventional cell."]}, "run_times": {"relaxation_and_ground_state": ["The learned potential PET-OMat, first guess at the structure, which DFT may not use (28 atoms): 9 s on 4 vCPUs (AMD EPYC).", "Our DFT code, r²SCAN single point, 3 runs (28 atoms): from 15 s (24 k-points, spin-polarised) to 30 s (96 k-points) on 16 vCPUs (AMD EPYC), summing to 62 s.", "Our DFT code, r²SCAN relaxation, 2 runs (28 atoms): 18 s (24 k-points, 7 steps) and 19 s (18 k-points, 6 steps) on 16 vCPUs (AMD EPYC).", "Our DFT code, r²SCAN single point with band energies, 4 runs (28 atoms, 24 k-points): from 12 s (bands at 15 k-points) to 26 s (bands at 107 k-points) on 16 vCPUs (AMD EPYC), summing to 72 s.", "Together these used 46 vCPU-minutes."]}}